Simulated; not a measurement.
{"formula": "Zn4B6O12S", "space_group": "I-43m", "property": "core-level shift in X-ray photoemission", "of": {"line": "O 1s", "reference": "IrO₂, in space group 136"}, "method": {"name": "r²SCAN without spin–orbit coupling, with a core electron taken out of one atom in a supercell of 92 atoms, and the valence electrons relaxed (ΔSCF). Our own script subtracts the reference crystal's result", "program": "VASP 6.6.1, with our DFT code and pydefect 0.10.1 for a charged supercell's images", "known_error": "In our tests on 16 lines of oxides with a gap, 11 shifts were 0.4 to 1.5 eV above the measured ones, by 1.1 on average, and the others, which were Ti's and those of the narrow-gap Bi₂O₂Se, were up to 0.8 below them."}, "notes": ["The hole leaves the supercell charged. The screening part includes a correction of +0.66 eV for its periodic images, with the electrons' permittivity of 3.3 that our DFT code gives in r²SCAN.", "Counted from the valence band's top, as the known error's measurements of such crystals are too, a shift tells as much of that top as of the atom's charge. Counted from the Fermi level, as most spectra are, the line would lie higher by up to that top's real distance from the conduction band. The top is r²SCAN's, whose error differs between kinds of state, so a small shift between two crystals with unlike tops may be the functional's.", "A positive shift is a higher binding energy than the reference's. The initial-state part is from the level's depth in the ground state, and the screening part is positive where the hole is screened less well than in the reference. Satellites, vibrations and surfaces are left out.", "The level's depth is from the crystal's own cell, and the screening part from two runs of the supercell with the same settings, with the hole and without. There the hole's atom is a species of its own, and the others may have softer PAW files.", "The reference was calculated at its measured structure.", "The remaining notes are on the crystal's structure and ground state.", "The gap in r²SCAN is typically 20 to 30% too narrow, by our tests."], "structure": {"cell": {"a": 7.622}, "sites": [["Zn", "8c", 0.1711, 0.1711, 0.1711], ["B", "12d", 0.25, 0.5, 0], ["O", "24g", 0.1429, 0.1429, 0.425], ["S", "2a", 0, 0, 0]], "relaxed_in": "r²SCAN", "starting_structure": "a measured one from the Crystallography Open Database"}, "values": {"binding_energy_from_the_valence_band_top_eV": 529.43, "binding_energy_shift_eV": -0.57, "initial_state_part_eV": -3.29, "screening_part_eV": 2.72, "counted_from": "the valence band's top", "reference_counted_from": "the Fermi level"}, "ground_state": {"method": "r²SCAN", "program": "our DFT code", "energy_above_hull_meV_per_atom": 0, "magnetic_order": "none"}, "run_times": {"this_property": ["Our DFT code, r²SCAN DFPT permittivity and Born charges with their ground state (23 atoms, 4×4×4 k-mesh): 33 s on 16 vCPUs (Intel Xeon).", "pydefect, image-charge correction: 2 s on 4 vCPUs (AMD EPYC).", "Its runs, timed or not, include those on its reference."]}}